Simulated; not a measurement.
{"formula": "BaPdZnAs2", "space_group": "I-4m2", "property": "relaxed structure and formation energy", "method": {"name": "r²SCAN", "program": "dft", "known_error": "On compounds other than oxides and halides in our tests, it missed measured formation enthalpies by 0.06 eV per atom and volumes by 1.6% on average. Its competing phases and elements may have used any of our builds. Put on one zero, their energies agreed within 0.13 meV per atom in nine of ten, but about one magnetic run in fifty ended in another state."}, "notes": ["A learned potential took the relaxation's first steps, and DFT finished it. No distortion of lower symmetry was looked for, except any that an order of spins or orbitals brings, so the crystal may be unstable against one.", "The hull is built from a list of measured and predicted phases of these elements, in the same method. Most of those were relaxed by a learned potential and then loosely by DFT, which in a few left the potential's cell as it was.", "In our tests the cohesive energies of 22 transition metals missed by 0.4 eV per atom on average, and a compound carries its elements' errors in proportion.", "The states at the Fermi level are averaged over about 0.1 eV.", "Our list of phases has no other structure of this formula, so none was compared."], "structure": {"cell": {"a": 4.254, "c": 12.307}, "sites": [["Ba", "2a", 0, 0, 0], ["Pd", "2c", 0, 0.5, 0.25], ["Zn", "2d", 0, 0.5, 0.75], ["As", "4e", 0, 0, 0.3638]], "relaxed_in": "r²SCAN", "before_relaxation": {"source": "a calculated one from the Alexandria database", "space_group": "I-4m2", "cell": {"a": 4.321, "c": 12.105}, "sites": [["Ba", "2a", 0, 0, 0], ["Pd", "2c", 0, 0.5, 0.25], ["Zn", "2d", 0, 0.5, 0.75], ["As", "4e", 0, 0, 0.3671]]}}, "values": {"formation_energy_eV_per_atom": -0.764, "energy_above_hull_meV_per_atom": 88, "cohesive_energy_eV_per_atom": 3.43, "band_gap_eV": 0.0, "states_at_fermi_level_per_eV_per_atom": 0.5, "unenhanced_sommerfeld_coefficient_mJ_per_K2_per_mol_of_atoms": 1.17, "density_g_per_cm3": 6.85, "volume_Å3_per_atom": 22.27, "magnetic_order": "none", "dimensions_of_bonding": 3, "is_polar": false, "nearest_neighbours_Å": {"Pd–As": 2.55, "Zn–As": 2.55, "Ba–As": 3.44}, "neighbours": {"Ba": "8 As at 3.44 Å [distorted BaAs₈ cube]", "Pd": "4 As at 2.55 Å and 4 Zn at 3.01 Å [PdAs₄ tetrahedron]", "Zn": "4 As at 2.55 Å and 4 Pd at 3.01 Å [ZnAs₄ tetrahedron]", "As": "2 Pd at 2.55 Å, 2 Zn at 2.55 Å and 4 Ba at 3.44 Å"}, "shortest_distances_of_other_pairs_Å": {"Ba–Pd": 3.74, "Ba–Zn": 3.74}, "lowest_mixture_of_other_formulas": [{"formula": "BaPdAs2", "space_group": "Cmcm", "share_of_atoms": 0.533, "formation_energy_eV_per_atom": -0.924, "structure_is_from": "the Materials Project"}, {"formula": "BaZn2As2", "space_group": "Pnma", "share_of_atoms": 0.333, "formation_energy_eV_per_atom": -0.84, "structure_is_from": "the Materials Project"}, {"formula": "PdZn", "space_group": "P4/mmm", "share_of_atoms": 0.133, "formation_energy_eV_per_atom": -0.596, "structure_is_from": "the Materials Project"}], "energy_above_that_mixture_meV_per_atom": 88}, "notes_on_the_results": {"notes": ["Through its 8 As, Ba shares faces with 4 Ba, edges with 4 Ba, 4 Pd and 4 Zn, and corners with 8 Pd and 8 Zn. Through its 4 As, Pd shares edges with 4 Ba and 4 Zn, and corners with 8 Ba and 4 Pd (Pd–As–Pd 113°). Through its 4 As, Zn shares edges with 4 Ba and 4 Pd, and corners with 8 Ba and 4 Zn (Zn–As–Zn 113°).", "The formation energy is relative to bcc Ba, fcc Pd (ferromagnetic in r²SCAN, unlike the real metal; the moments lower that metal by about 10 meV per Pd atom), hcp Zn and black As (not its usual form).", "No lower state came from starting with parallel or opposed spins."]}, "run_times": {"relaxation_and_ground_state": ["The learned potential PET-MAD, first guess at the structure, which DFT may not use (5 atoms): 18 s on 4 vCPUs (AMD EPYC).", "r²SCAN single point, 8 runs: from 11 s (5 atoms, 288 k-points, light settings) to 33 s (10 atoms, 144 k-points, spin-polarised, light settings) on 4 vCPUs (Intel Xeon), summing to 2.7 min.", "r²SCAN single point (10 atoms, 144 k-points, spin-polarised, light settings): 16 s on 16 vCPUs (Intel Xeon).", "r²SCAN relaxation, 2 runs (5 atoms): 29 s (400 k-points, 5 steps) and 48 s (800 k-points, 6 steps) on 4 vCPUs (Intel Xeon).", "r²SCAN single point with band energies (5 atoms, 400 k-points, bands at 184 k-points): 40 s on 4 vCPUs (Intel Xeon).", "Together these used 24 vCPU-minutes."]}}